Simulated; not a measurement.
{"material": "SrHfO₃/PbHf₀.₅Sn₀.₅O₃ on PbHf₀.₅Sn₀.₅O₃(001)", "family": "junctions of perovskite oxides", "design": {"substrate": "PbHf0.5Sn0.5O3", "face": "001", "first": "SrHfO3", "second": "PbHf0.5Sn0.5O3"}, "junction": "SrHfO₃/PbHf₀.₅Sn₀.₅O₃ on PbHf₀.₅Sn₀.₅O₃(001)", "structure": "perovskite", "substrate": "PbHf₀.₅Sn₀.₅O₃", "face": "(001)", "method": {"program": "dft", "version": "0.2.0 for most permittivities and relaxations of superlattices", "settings": "PAW at 520 eV. Each layer is relaxed in r²SCAN as a strained bulk crystal. Its band edges are those of a dielectric-dependent hybrid, which is PBE0 with its share of exact exchange set once to the inverse of the layer's electronic permittivity in r²SCAN. r²SCAN adds the shifts from a finer k-mesh and from spin–orbit coupling. The potentials at the atoms of an r²SCAN superlattice line up the two layers, whose middles are held while the interfaces relax, and the barriers are the mean of its two interfaces'."}, "check_against_measurements": {"summary": "The barrier for holes was compared with five measured junctions (Schafranek et al., 2011; Treske et al., 2015; Baniecki et al., 2017; Kim et al., 2019; Hoffmann et al., 2026), which are too few for a verdict. Two of the five are photoemission values that their authors think 0.3 and 0.4 eV too small, and two more junctions were left out since laboratories disagree. Its mean error was 0.58 eV in a value, more than the measured values' mean size of 0.34 eV, and 0.43 eV in a change between two junctions, which beats predicting no change (0.73 eV) only through one of the five. Two barriers calculated as 1.1 eV were measured as 0.16 and 0.30 eV, and one calculated as −0.54 eV as 0.15 eV. HSE06, which hadn't been chosen beforehand, did better on the same five, with 0.37 eV in a value and 0.16 eV in a change. The barrier for electrons did worse than predicting no change, with a mean error of 1.2 eV on six junctions, whose values were derived from valence offsets and gaps, or from tunnelling fits that their authors call underestimates (Kim et al., 2017 and 2019; Cho et al., 2021). Alloys and the gaps are unchecked.", "properties": {"barrier for holes": {"bar": "missed, with too few cases, an error in a change of 0.43 eV, against a bar of 0.35 and 0.73 for predicting no change, and an error in a value of 0.58 eV, against a bar of 0.17", "least_change_taken_as_resolved": "0.75 eV"}}, "failed": {"barrier for electrons": "an error in a change of 0.83 eV, against a bar of 0.13 and 0.27 for predicting no change"}}, "warnings": "An alloy is one small ordered cell, the interfaces are undoped, and the atoms don't vibrate. Whether a layer could be grown, or would relax its strain, separate or take another structure, is untested. Each bulk layer keeps a centre of inversion, so a ferroelectric is calculated unpolarised. The superlattice's free planes can polarise. In five junctions with a titanate, barring their moves in the plane changed the r²SCAN line-up by up to 0.05 eV. Relaxed in the DFT code's r²SCAN, eleven alloys' lattice constants lay from 0.1% below to 0.8% above the interpolated ones, so an alloy's strains can be out by that much. Two B cations in equal amounts are in rock-salt order, whose gap may be far from a random alloy's. The layers share an AO plane at one interface and a BO₂ plane at the other, and the barriers are the mean of the two. Those planes leave no charge even where the cations' valences differ, so any electron gas is left out.", "definitions": "The barrier for electrons is the second layer's conduction edge less the first's, and that for holes is the first's valence edge less the second's. Of the four methods, the last is the result, and the only one that the check against measurements speaks of. The substrate only sets the lattice in the plane. Strain is positive under tension, against a lattice that in an alloy is interpolated linearly between calculated ones.", "barriers_from_the_first_layer_into_the_second_eV": {"r²SCAN": {"electrons": -1.082, "holes": -0.535}, "HSE06": {"electrons": -1.273, "holes": -0.805}, "dielectric-dependent hybrid": {"electrons": -1.477, "holes": -1.133}, "that hybrid with spin–orbit coupling": {"electrons": -1.751, "holes": -1.079}}, "calculated_alignment": "straddling (type I)", "layers": [{"material": "SrHfO₃", "is_an_ordered_model_of_an_alloy": false, "strains_along_the_cell_vectors_in_the_plane_percent": [0.1, 0.1], "principal_strains_in_the_plane_percent": [0.1, 0.1], "strain_along_the_growth_percent": -0.17, "mean_bonds_A": {"Hf–O": 2.083}, "mean_B_O_B_angles_degrees": {"in the plane": 158.1, "across the plane": 157.1}, "electronic_permittivity_r2scan": 4.08, "share_of_exact_exchange": 0.245, "orbitals_of_the_edges_r2scan": {"valence": {"O 2p": 0.98, "Hf 5p": 0.008, "Hf 4f": 0.009}, "conduction": {"O 2p": 0.023, "Hf 5d": 0.977}}, "gap_eV": {"r²SCAN": 4.766, "HSE06": 5.846, "dielectric-dependent hybrid": 6.546, "that hybrid with spin–orbit coupling": 6.438}, "structure_before_relaxing_A": {"symbols": ["O", "O", "O", "O", "O", "O", "O", "O", "O", "O", "O", "O", "Hf", "Hf", "Hf", "Hf", "Sr", "Sr", "Sr", "Sr"], "cell": [[5.786, 0.0, 0.0], [0.0, 5.786, 0.0], [0.0, 0.0, 8.168913]], "positions": [[1.30185, 1.59115, -0.204227], [4.19485, 1.30185, 0.204227], [1.59115, 4.48415, -0.204227], [4.48415, 4.19485, 0.204227], [0.289295, 0.0, 2.042228], [2.603705, 2.893, 2.042228], [1.30185, 1.59115, 4.288683], [4.19485, 1.30185, 3.88023], [1.59115, 4.48415, 4.288683], [4.48415, 4.19485, 3.88023], [-0.289295, 0.0, 6.126685], [3.182295, 2.893, 6.126685], [0.0, 0.0, 0.0], [2.893, 2.893, 0.0], [0.0, 0.0, 4.084457], [2.893, 2.893, 4.084457], [2.893, 0.0, 2.042228], [0.0, 2.893, 2.042228], [2.893, 0.0, 6.126685], [0.0, 2.893, 6.126685]]}, "structure_after_relaxing_A": {"symbols": ["O", "O", "O", "O", "O", "O", "O", "O", "O", "O", "O", "O", "Hf", "Hf", "Hf", "Hf", "Sr", "Sr", "Sr", "Sr"], "cell": [[5.786, 0.0, 0.0], [0.0, 5.786, 0.0], [0.0, 0.0, 8.160455]], "positions": [[1.264136, 1.629669, 7.861558], [4.157136, 1.263331, 0.298896], [1.628864, 4.522669, 7.861558], [4.521864, 4.156331, 0.298896], [0.40377, 0.08526, 2.040114], [2.48923, 2.97826, 2.040114], [1.264136, 1.629669, 4.379124], [4.157136, 1.263331, 3.781331], [1.628864, 4.522669, 4.379124], [4.521864, 4.156331, 3.781331], [5.38223, -0.08526, 6.120341], [3.29677, 2.80774, 6.120341], [0.0, -0.0, -0.0], [2.893, 2.893, -0.0], [0.0, 0.0, 4.080227], [2.893, 2.893, 4.080227], [2.924149, -0.146133, 2.040114], [-0.031149, 2.746867, 2.040114], [2.861851, 0.146133, 6.120341], [0.031149, 3.039133, 6.120341]]}}, {"material": "PbHf₀.₅Sn₀.₅O₃", "is_an_ordered_model_of_an_alloy": true, "strains_along_the_cell_vectors_in_the_plane_percent": [0.0, 0.0], "principal_strains_in_the_plane_percent": [0.0, 0.0], "strain_along_the_growth_percent": -0.2, "mean_bonds_A": {"Hf–O": 2.081, "Sn–O": 2.066}, "mean_B_O_B_angles_degrees": {"in the plane": 161.0, "across the plane": 160.2}, "electronic_permittivity_r2scan": 5.61, "share_of_exact_exchange": 0.178, "orbitals_of_the_edges_r2scan": {"valence": {"O 2p": 0.744, "Pb 6s": 0.243}, "conduction": {"O 2s": 0.187, "O 2p": 0.081, "Hf 6s": 0.006, "Hf 5d": 0.064, "Sn 5s": 0.021, "Pb 6p": 0.637}}, "gap_eV": {"r²SCAN": 3.149, "HSE06": 3.768, "dielectric-dependent hybrid": 3.936, "that hybrid with spin–orbit coupling": 3.609}, "structure_before_relaxing_A": {"symbols": ["O", "O", "O", "O", "O", "O", "O", "O", "O", "O", "O", "O", "Hf", "Sn", "Sn", "Hf", "Pb", "Pb", "Pb", "Pb"], "cell": [[5.786, 0.0, 0.0], [0.0, 5.786, 0.0], [0.0, 0.0, 8.183]], "positions": [[1.30185, 1.59115, -0.204566], [4.19485, 1.30185, 0.204566], [1.59115, 4.48415, -0.204566], [4.48415, 4.19485, 0.204566], [0.289313, 0.0, 2.04575], [2.603687, 2.893, 2.04575], [1.30185, 1.59115, 4.296066], [4.19485, 1.30185, 3.886934], [1.59115, 4.48415, 4.296066], [4.48415, 4.19485, 3.886934], [-0.289313, 0.0, 6.13725], [3.182313, 2.893, 6.13725], [0.0, 0.0, 0.0], [2.893, 2.893, 0.0], [0.0, 0.0, 4.0915], [2.893, 2.893, 4.0915], [2.893, 0.0, 2.04575], [0.0, 2.893, 2.04575], [2.893, 0.0, 6.13725], [0.0, 2.893, 6.13725]]}, "structure_after_relaxing_A": {"symbols": ["O", "O", "O", "O", "O", "O", "O", "O", "O", "O", "O", "O", "Hf", "Sn", "Sn", "Hf", "Pb", "Pb", "Pb", "Pb"], "cell": [[5.786, 0.0, 0.0], [0.0, 5.786, 0.0], [-0.002708, 0.0, 8.166902]], "positions": [[1.305645, 1.594732, 7.889611], [4.185353, 1.305448, 0.269762], [1.597939, 4.480552, 7.897141], [4.477647, 4.191268, 0.277292], [0.354362, 0.027509, 2.049268], [2.537284, 2.920509, 2.034183], [1.290999, 1.587552, 4.353213], [4.199999, 1.298268, 3.806159], [1.583292, 4.487732, 4.360743], [4.492293, 4.198448, 3.81369], [5.42893, -0.027509, 6.117634], [3.246008, 2.865491, 6.132719], [-0.0, -0.0, -0.0], [2.893, 2.893, -0.0], [-0.001354, -0.0, 4.083451], [2.891646, 2.893, 4.083451], [2.933888, -0.056689, 2.037531], [-0.042242, 2.836311, 2.04592], [2.849404, 0.056689, 6.129371], [0.039534, 2.949689, 6.120983]]}}], "superlattice": {"thicknesses_A": {"PbHf₀.₅Sn₀.₅O₃": 22.5, "SrHfO₃": 26.5}, "atoms_held": [1, 3, 6, 8, 11, 14, 17, 20, 23, 26, 29, 31, 34, 36, 39, 42, 45, 48, 51, 53, 56, 59, 63, 66, 70, 73, 76, 79, 82, 85, 89, 92, 95, 98, 102, 105, 108, 111, 115, 118], "structure_before_relaxing_A": {"symbols": ["O", "O", "O", "O", "O", "O", "O", "O", "O", "O", "O", "O", "O", "O", "O", "O", "O", "O", "O", "O", "O", "O", "O", "O", "O", "O", "O", "O", "O", "O", "O", "O", "O", "Hf", "Hf", "Hf", "Sn", "Sn", "Sn", "Sn", "Sn", "Hf", "Hf", "Hf", "Pb", "Pb", "Pb", "Pb", "Pb", "Pb", "Pb", "Pb", "Pb", "Pb", "Pb", "O", "O", "O", "O", "O", "O", "O", "O", "O", "O", "O", "O", "O", "O", "O", "O", "O", "O", "O", "O", "O", "O", "O", "O", "O", "O", "O", "O", "O", "O", "O", "O", "O", "O", "O", "O", "O", "O", "O", "Hf", "Hf", "Hf", "Hf", "Hf", "Hf", "Hf", "Hf", "Hf", "Hf", "Hf", "Hf", "Hf", "Sr", "Sr", "Sr", "Sr", "Sr", "Sr", "Sr", "Sr", "Sr", "Sr", "Sr", "Sr", "Sr"], "cell": [[5.786, 0.0, 0.0], [0.0, 5.786, 0.0], [-0.007447, 0.0, 48.980459]], "positions": [[1.300906, 1.594732, 48.703168], [1.305645, 1.594732, 7.889611], [1.302937, 1.594732, 16.056513], [4.182645, 1.305448, 8.436664], [4.179937, 1.305448, 16.603566], [1.5932, 4.480552, 48.710698], [1.597939, 4.480552, 7.897141], [1.595231, 4.480552, 16.064043], [4.474939, 4.191268, 8.444194], [4.472231, 4.191268, 16.611096], [0.354362, 0.027509, 2.049268], [0.351654, 0.027509, 10.21617], [0.348946, 0.027509, 18.383072], [2.537284, 2.920509, 2.034183], [2.534576, 2.920509, 10.201085], [2.531868, 2.920509, 18.367987], [1.290999, 1.587552, 4.353213], [1.288291, 1.587552, 12.520115], [1.285583, 1.587552, 20.687017], [4.199999, 1.298268, 3.806159], [4.197291, 1.298268, 11.973061], [4.194583, 1.298268, 20.139963], [1.583292, 4.487732, 4.360743], [1.580584, 4.487732, 12.527645], [1.577876, 4.487732, 20.694547], [4.492293, 4.198448, 3.81369], [4.489585, 4.198448, 11.980592], [4.486877, 4.198448, 20.147494], [5.42893, 5.758491, 6.117634], [5.426222, 5.758491, 14.284536], [3.246008, 2.865491, 6.132719], [3.2433, 2.865491, 14.299621], [3.240592, 2.865491, 22.466523], [0.0, -0.0, -0.0], [5.783292, -0.0, 8.166902], [5.780584, -0.0, 16.333804], [2.890292, 2.893, 8.166902], [2.887584, 2.893, 16.333804], [5.784646, -0.0, 4.083451], [5.781938, -0.0, 12.250353], [5.77923, -0.0, 20.417255], [2.891646, 2.893, 4.083451], [2.888938, 2.893, 12.250353], [2.88623, 2.893, 20.417255], [2.933888, 5.729311, 2.037531], [2.93118, 5.729311, 10.204433], [2.928472, 5.729311, 18.371335], [5.743758, 2.836311, 2.04592], [5.74105, 2.836311, 10.212822], [5.738342, 2.836311, 18.379724], [2.849404, 0.056689, 6.129371], [2.846696, 0.056689, 14.296273], [0.039534, 2.949689, 6.120983], [0.036826, 2.949689, 14.287885], [0.034118, 2.949689, 22.454787], [1.256689, 1.629669, 24.200197], [1.256689, 1.629669, 32.360652], [1.256689, 1.629669, 40.521107], [4.149689, 1.263331, 24.79799], [4.149689, 1.263331, 32.958445], [4.149689, 1.263331, 41.1189], [4.157136, 1.263331, 0.298896], [1.621417, 4.522669, 24.200197], [1.621417, 4.522669, 32.360652], [1.621417, 4.522669, 40.521107], [4.514417, 4.156331, 24.79799], [4.514417, 4.156331, 32.958445], [4.514417, 4.156331, 41.1189], [4.521864, 4.156331, 0.298896], [0.396323, 0.08526, 26.539208], [0.396323, 0.08526, 34.699663], [0.396323, 0.08526, 42.860118], [2.481783, 2.97826, 26.539208], [2.481783, 2.97826, 34.699663], [2.481783, 2.97826, 42.860118], [1.256689, 1.629669, 28.878218], [1.256689, 1.629669, 37.038673], [1.256689, 1.629669, 45.199128], [4.149689, 1.263331, 28.280425], [4.149689, 1.263331, 36.44088], [4.149689, 1.263331, 44.601335], [1.621417, 4.522669, 28.878218], [1.621417, 4.522669, 37.038673], [1.621417, 4.522669, 45.199128], [4.514417, 4.156331, 28.280425], [4.514417, 4.156331, 36.44088], [4.514417, 4.156331, 44.601335], [5.374783, 5.70074, 22.45898], [5.374783, 5.70074, 30.619435], [5.374783, 5.70074, 38.77989], [5.374783, 5.70074, 46.940345], [3.289323, 2.80774, 30.619435], [3.289323, 2.80774, 38.77989], [3.289323, 2.80774, 46.940345], [5.778553, -0.0, 24.499094], [5.778553, -0.0, 32.659549], [5.778553, -0.0, 40.820004], [2.885553, 2.893, 24.499094], [2.885553, 2.893, 32.659549], [2.885553, 2.893, 40.820004], [2.893, 2.893, 0.0], [5.778553, -0.0, 28.579321], [5.778553, -0.0, 36.739776], [5.778553, -0.0, 44.900231], [2.885553, 2.893, 28.579321], [2.885553, 2.893, 36.739776], [2.885553, 2.893, 44.900231], [2.916702, 5.639867, 26.539208], [2.916702, 5.639867, 34.699663], [2.916702, 5.639867, 42.860118], [5.747404, 2.746867, 26.539208], [5.747404, 2.746867, 34.699663], [5.747404, 2.746867, 42.860118], [2.854404, 0.146133, 22.45898], [2.854404, 0.146133, 30.619435], [2.854404, 0.146133, 38.77989], [2.854404, 0.146133, 46.940345], [0.023702, 3.039133, 30.619435], [0.023702, 3.039133, 38.77989], [0.023702, 3.039133, 46.940345]]}, "structure_after_relaxing_A": {"symbols": ["O", "O", "O", "O", "O", "O", "O", "O", "O", "O", "O", "O", "O", "O", "O", "O", "O", "O", "O", "O", "O", "O", "O", "O", "O", "O", "O", "O", "O", "O", "O", "O", "O", "Hf", "Hf", "Hf", "Sn", "Sn", "Sn", "Sn", "Sn", "Hf", "Hf", "Hf", "Pb", "Pb", "Pb", "Pb", "Pb", "Pb", "Pb", "Pb", "Pb", "Pb", "Pb", "O", "O", "O", "O", "O", "O", "O", "O", "O", "O", "O", "O", "O", "O", "O", "O", "O", "O", "O", "O", "O", "O", "O", "O", "O", "O", "O", "O", "O", "O", "O", "O", "O", "O", "O", "O", "O", "O", "O", "Hf", "Hf", "Hf", "Hf", "Hf", "Hf", "Hf", "Hf", "Hf", "Hf", "Hf", "Hf", "Hf", "Sr", "Sr", "Sr", "Sr", "Sr", "Sr", "Sr", "Sr", "Sr", "Sr", "Sr", "Sr", "Sr"], "cell": [[5.786, 0.0, 0.0], [0.0, 5.786, 0.0], [-0.007447, 0.0, 48.980459]], "positions": [[1.286797, 1.589691, 48.631054], [1.305645, 1.594732, 7.889611], [1.34205, 1.550914, 16.051409], [4.182645, 1.305448, 8.436664], [4.191063, 1.309632, 16.583059], [1.589552, 4.483154, 48.632661], [1.597939, 4.480552, 7.897141], [1.55115, 4.432549, 16.053486], [4.474939, 4.191268, 8.444194], [4.46651, 4.190392, 16.596503], [0.294448, -0.129569, 2.045214], [0.351654, 0.027509, 10.21617], [0.300949, -0.102409, 18.393378], [2.606467, 2.764122, 2.035804], [2.534576, 2.920509, 10.201085], [2.570683, 2.781942, 18.365598], [1.36327, 1.50892, 4.372161], [1.288291, 1.587552, 12.520115], [1.322051, 1.549038, 20.732419], [4.21618, 1.305411, 3.83202], [4.197291, 1.298268, 11.973061], [4.169892, 1.271172, 20.18213], [1.512454, 4.412394, 4.359556], [1.580584, 4.487732, 12.527645], [1.564944, 4.472479, 20.726292], [4.473795, 4.207658, 3.843461], [4.489585, 4.198448, 11.980592], [4.483591, 4.195668, 20.181738], [5.426949, 5.718543, 6.123112], [5.426222, 5.758491, 14.284536], [3.251712, 2.798311, 6.140446], [3.2433, 2.865491, 14.299621], [3.236976, 2.813426, 22.460618], [0.009485, 0.039911, -0.031675], [5.783292, 0.0, 8.166902], [5.787397, 0.019564, 16.328761], [2.890292, 2.893, 8.166902], [2.886629, 2.905235, 16.32811], [5.785117, 0.019463, 4.091489], [5.781938, 0.0, 12.250353], [5.781777, 0.009599, 20.438183], [2.882156, 2.927849, 4.095872], [2.888938, 2.893, 12.250353], [2.87551, 2.929344, 20.426063], [2.953349, 6.001932, 2.049047], [2.93118, 5.729311, 10.204433], [2.949006, 5.952335, 18.383011], [5.726918, 3.103101, 2.048409], [5.74105, 2.836311, 10.212822], [5.718821, 3.056911, 18.373783], [2.853767, 0.159292, 6.127223], [2.846696, 0.056689, 14.296273], [0.038135, 3.016493, 6.125892], [0.036826, 2.949689, 14.287885], [0.042923, 2.905516, 22.457178], [1.256287, 1.641347, 24.241642], [1.256689, 1.629669, 32.360652], [1.257522, 1.630129, 40.51635], [4.15168, 1.269708, 24.801954], [4.149689, 1.263331, 32.958445], [4.150594, 1.265973, 41.114827], [4.116164, 1.211153, 0.18347], [1.659798, 4.562183, 24.252935], [1.621417, 4.522669, 32.360652], [1.620436, 4.523284, 40.516141], [4.50569, 4.174487, 24.833045], [4.514417, 4.156331, 32.958445], [4.513347, 4.158924, 41.114685], [4.563185, 4.102638, 0.186711], [0.389736, 0.096115, 26.541571], [0.396323, 0.08526, 34.699663], [0.397715, 0.087907, 42.851068], [2.483751, 2.970025, 26.548526], [2.481783, 2.97826, 34.699663], [2.479377, 2.981376, 42.850062], [1.257368, 1.629197, 28.882323], [1.256689, 1.629669, 37.038673], [1.253235, 1.636415, 45.18], [4.150101, 1.262555, 28.290556], [4.149689, 1.263331, 36.44088], [4.147925, 1.26585, 44.591385], [1.623515, 4.523976, 28.878431], [1.621417, 4.522669, 37.038673], [1.623256, 4.529352, 45.18052], [4.517932, 4.153524, 28.285582], [4.514417, 4.156331, 36.44088], [4.515068, 4.159412, 44.592177], [5.393387, 5.79454, 22.460401], [5.374961, 5.699267, 30.621453], [5.374783, 5.70074, 38.77989], [5.383802, 5.700741, 46.925709], [3.290316, 2.808505, 30.622895], [3.289323, 2.80774, 38.77989], [3.281797, 2.806154, 46.920328], [5.779524, -0.020852, 24.504631], [5.778553, 0.0, 32.659549], [5.778369, 0.001504, 40.814827], [2.895207, 2.897902, 24.51768], [2.885553, 2.893, 32.659549], [2.885562, 2.894598, 40.814481], [2.880469, 2.933064, -0.037157], [5.777956, -0.001728, 28.582823], [5.778553, 0.0, 36.739776], [5.780613, 0.005414, 44.88537], [2.887483, 2.892982, 28.585271], [2.885553, 2.893, 36.739776], [2.882235, 2.898347, 44.884117], [2.912264, 5.645694, 26.543998], [2.916702, 5.639867, 34.699663], [2.915916, 5.643133, 42.851605], [5.752074, 2.734498, 26.546524], [5.747404, 2.746867, 34.699663], [5.747416, 2.749847, 42.852065], [2.859213, 0.135931, 22.458133], [2.854736, 0.146439, 30.6208], [2.854404, 0.146133, 38.77989], [2.860862, 0.162477, 46.921951], [0.023508, 3.038433, 30.620756], [0.023702, 3.039133, 38.77989], [0.014793, 3.054912, 46.922256]]}}, "run_times": ["r²SCAN relaxation of a strained layer in the DFT code, 4 runs (20 atoms): 36 to 53 s each on 16 vCPUs (AMD EPYC, Intel Xeon).", "r²SCAN bands and permittivity of a strained layer in the DFT code, 2 runs (20 atoms): 75 to 96 s each on 16 vCPUs (AMD EPYC).", "r²SCAN, HSE06, dielectric-dependent hybrid and spin–orbit levels of a strained layer in the DFT code, 2 runs (20 atoms): 239 to 283 s each on 16 vCPUs (Intel Xeon).", "r²SCAN relaxation of the superlattice (120 atoms): 417 s on 16 vCPUs (AMD EPYC)."]}